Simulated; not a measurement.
{"formula": "CsSnAs", "space_group": "C2/m", "property": "band gap", "method": {"name": "HSE06, without phonons or spin–orbit coupling, but for the values that name the coupling", "program": "dft", "known_error": "In our tests on 27 semiconductors to which it gave under 1 eV, HSE06 missed the measured gap by 0.2 eV on average."}, "notes": ["The change that spin–orbit coupling makes to the gap is from HSE06 made self-consistent with it.", "Coordinates of k are in the reciprocal axes of the conventional cell."], "caution": "The crystal's structure or ground state is in some doubt; see the notes after the results.", "structure": {"cell": {"a": 12.729, "b": 4.106, "c": 9.792, "beta": 127.4}, "sites": [["Cs", "4i", 0.0739, 0, 0.381], ["Sn", "4i", 0.3691, 0, 0.9831], ["As", "4i", 0.2784, 0, 0.2209]], "relaxed_in": "r²SCAN+rVV10", "starting_structure": "a calculated one from the Alexandria database"}, "values": {"band_gap_eV": 0.31, "gap_type": "direct", "valence_top_at": "zone-boundary point k = (1, 0, 0)", "conduction_bottom_at": "zone-boundary point k = (1, 0, 0)", "least_direct_gap_eV": 0.31, "band_gap_with_spin_orbit_eV": 0.3, "least_direct_gap_with_spin_orbit_eV": 0.3}, "ground_state": {"method": "r²SCAN+rVV10", "program": "dft", "energy_above_hull_meV_per_atom": 32, "band_gap_eV": 0.13, "band_gap_with_spin_orbit_eV": 0.12, "magnetic_order": "none"}, "notes_on_the_results": {"notes": ["The coupling changes the ground state's gap by at most a third, and on average narrows its direct gaps by under a third of the least one, so the bands are taken not to be inverted by it.", "The remaining notes are on the crystal's structure and ground state.", "Started from a learned potential's guess instead, DFT relaxes the crystal into another form, with space group C2/m and 35.72 Å³ per atom, which is 35 meV per atom lower.", "The crystal lies 32 meV per atom above another structure of this formula, one built by analogy with a form of CsBaAs, in space group Pnma."]}, "run_times": {"this_property": ["HSE06 single point with band energies, 5 runs (6 atoms, bands at 5 k-points): from 10 s (45 k-points) to 25 s (81 k-points) on 16 vCPUs, summing to 86 s.", "HSE06+SOC single point with band energies, 2 runs (6 atoms, 45 k-points): 54 s (bands at 1 k-point) and 69 s (bands at 5 k-points) on 16 vCPUs (AMD EPYC).", "Together these used 56 vCPU-minutes."]}}